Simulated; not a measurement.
{"formula": "Y8Rh5C12", "space_group": "C2/m", "property": "Bader charges", "method": {"name": "r²SCAN, with Bader's analysis of the density", "program": "our DFT code", "known_error": "In our tests on over 100 crystals, our DFT code's and VASP's mean charges of an element differed by 0.01 e in the median, and by about 0.3 e at most, in perchlorates, where our DFT code's match a calculation with all the electrons."}, "notes": ["Sites are numbered by element in the order of the structure's list, and are given only where an element's atoms differ by 0.05 e or more.", "A Bader charge is not an oxidation state: in a salt it's usually smaller, and in an alloy it also counts how the atoms share the space.", "Our own script averages the atoms' charges, and gives any maximum of the density on a bond between two like atoms of a non-metal or metalloid to those atoms.", "Electrons between the atoms, as in an electride, count as an atom's unless the density has a maximum there."], "values": {"mean_charges_e": {"Y": 1.85, "Rh": -0.64, "C": -0.96}, "charges_of_unlike_sites_e": {"Y1": 1.87, "Y2": 1.87, "Y3": 1.82, "Y4": 1.83, "Rh1": -0.58, "Rh2": -0.57, "Rh3": -0.74, "C1": -0.96, "C2": -0.78, "C3": -0.99, "C4": -0.76, "C5": -1.16, "C6": -1.13}, "mean_basin_volumes_Å3": {"Y": 14.0, "Rh": 20.9, "C": 12.4}}, "structure": {"cell": {"a": 27.878, "b": 3.559, "c": 7.392, "beta": 93.52}, "sites": [["Y", "4i", 0.2937, 0, 0.8809], ["Y", "4i", 0.3004, 0, 0.391], ["Y", "4i", 0.4122, 0, 0.1713], ["Y", "4i", 0.4536, 0, 0.7057], ["Rh", "2a", 0, 0, 0], ["Rh", "4i", 0.1091, 0, 0.4876], ["Rh", "4i", 0.117, 0, 0.1262], ["C", "4i", 0.0231, 0, 0.7557], ["C", "4i", 0.0482, 0, 0.6143], ["C", "4i", 0.1591, 0, 0.8833], ["C", "4i", 0.168, 0, 0.3466], ["C", "4i", 0.2069, 0, 0.8704], ["C", "4i", 0.2158, 0, 0.3673]], "relaxed_in": "r²SCAN", "starting_structure": "a calculated one from the Materials Project"}, "ground_state": {"method": "r²SCAN", "program": "our DFT code", "energy_above_hull_meV_per_atom": 0, "magnetic_order": "none"}, "run_times": {"this_property": ["Our DFT code, r²SCAN single point with Bader charges (25 atoms, 315 k-points): 30 s on 16 vCPUs (Intel Xeon)."]}}